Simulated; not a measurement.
{"step": "H2* → 2 H*", "covered_by": "Al*, 4 in the cell, or 3.9 a nm²", "face": "IrAl(110)", "about": "Part of a network of reactions for the thermal atomic layer deposition of IrAl on itself. The slab was cut from the crystal at rev-vdW-DF2's lattice (a = 3.006 Å), and is 6.5 Å thick, with its lowest 50% of atoms held and Al and Ir outermost. In rev-vdW-DF2 it had the lowest surface energy, by only 1 to 3%, of 8 endings of 5 low-index faces that aren't polar, each in its smallest cell, at chemical potentials midway between those of the film's equilibria with its two neighbouring solids. In rev-vdW-DF2's tests of this slab with Cl, CO and an adatom, a finer k-mesh than the energies' moved an energy of adsorption by up to 0.04 eV (2.2%), a wider cell (where the site was the same) by 0.02 eV (1.0%), and more held layers by 0.08 eV (4.1%), where the percentages are of those energies' mean size.", "method": "Plane-wave PAW DFT in our DFT code. rev-vdW-DF2 made the structures and vibrations, from starts that learned potentials proposed, and r²SCAN+rVV10, optB88-vdW and RPBE are single points on those structures. optB88-vdW is close kin to rev-vdW-DF2, so their agreement shows little. RPBE has no dispersion, so it binds large fragments too weakly, to the slab and to each other. A star marks what is adsorbed. Energies are electronic, with no zero-point energy unless they say so. PET-MAD ran with D3 dispersion. The slab is Al32Ir32, with its lowest 32 atoms held, in a cell of 1.02 nm² by 22.5 Å, with a dipole correction. Its k-mesh is 2×2 shifted for structures and 3×3 for energies, which are extrapolated from a Gaussian smearing of 0.2 eV. Each energy had a search for lower electronic states. rev-vdW-DF2's also tested for a magnet, and the other methods have spin only where it found one. In a bond or a structure the slab's atoms are marked (s) and the layer's (l), and z is from the slab's highest atom under the layer alone. Atoms count as bonded within 1.22 times the sum of their covalent radii plus 0.1 Å, and hollows of different stacking aren't told apart. Wavenumbers are with the slab held still, so by the reduced mass the stretch of a bond to one of its atoms is too low, by up to about half where that atom is much the lighter. The layer is held still too, so the stretch of a heavy atom's bond to one of its light atoms can be several times too low. The layer serves as the surface. Its atoms stay near their places in the lowest arrangement found in which all touch the slab, and none of the slab's moves by over about 1.8 Å. Each energy is taken against that layer alone. Whatever the equation names is added to the whole layer. Whether such a layer would form, or last at a process's temperature, isn't tested here. Each reactant and product is at its lowest found, in a cell of its own with the whole layer. But H2* was sought by landing the free molecule, so a lower form may lie behind a barrier. A path may pass through such a form, and the values still count from the given one.", "the_layer_alone_in_rev-vdW-DF2": {"copies_by_their_bonds": {"Al to 2 Al and 2 Ir": 4}}, "search": "The learned potential PET-MAD began 18 scans and 40 guesses with the bonds half made, and refined the lowest. DFT tried 2 of its lowest paths, and a lower one may exist. Moves between sites are taken to be faster than the step.", "known_errors": ["Against 15 barriers of small molecules on Ru, Rh, Ir and NiAl, derived from measurements (three are those of functionals that match molecular beams, one of them RPBE), the mean absolute error was 0.41 eV (46% of the mean size) in rev-vdW-DF2, 0.50 (55%) in r²SCAN+rVV10, 0.35 (39%) in optB88-vdW and 0.16 (18%) in RPBE. On average rev-vdW-DF2 put the 7 from the gas 0.56 eV (77%) too low, the 5 splittings on the surface 0.29 eV (31%) too low and the 3 recombinations 0.28 eV (22%) too high. In rev-vdW-DF2, 29 differences between them of over 0.2 eV (0.87 on average) were 58% off, and 86% had the right sign. So rev-vdW-DF2 missed our pass mark (0.2 eV and 25%, with differences under 50% off and 85% right in sign). RPBE met it. Trends between faces are barely tested. No measured case had a halogen, a precursor or a large ligand, or was on Mo or a silicide.", "That check is of clean faces. Among spectators only two values were checked, water's binding among O on Ru and CO's barrier to burning among O on Rh (with 0.44 of a layer, against the measured 0.5), and the mean absolute error was 0.18 eV (20% of the mean size) in rev-vdW-DF2, 0.33 (37%) in r²SCAN+rVV10, 0.18 (21%) in optB88-vdW and 0.27 (30%) in RPBE. These are too few for a pass.", "A lower arrangement may exist. A fragment that is no step's reactant has seldom had such a start.", "Of 161 random states and tops on covered faces, a search twice as long from another seed found one lower by over 0.1 eV for 29 (18%), by 1.12 eV at most, and only a higher one for 25. It found one for 1 of the 2 that had none.", "In 14 random cases with no spin in the narrower cells, VASP's r²SCAN+rVV10 gave the saddles' heights over their two ends within 0.008 eV of this program's on average (1.0% of their mean size), and 0.04 eV at worst."], "outcome": "The top is a saddle that was converged on DFT's forces, with a negative curvature along its mode. DFT relaxations from its two sides gave the structures before and after it. Those could stop at 0.05 eV/Å, so either may be a shelf and no true minimum.", "top_above_the_reactants_eV": {"covered": {"rev-vdW-DF2": 1.16, "r²SCAN+rVV10": 1.18, "optB88-vdW": 1.2, "RPBE": 1.31, "range": "0.15 eV, 12% of their mean size (0.04 eV without RPBE)"}, "clean": {"rev-vdW-DF2": 0.11, "r²SCAN+rVV10": 0.03, "optB88-vdW": 0.13, "RPBE": 0.21}}, "top_above_the_free_molecule_eV": {"covered": {"rev-vdW-DF2": 1.09, "r²SCAN+rVV10": 1.11, "optB88-vdW": 1.12, "RPBE": 1.32, "range": "0.23 eV, 20% of their mean size (0.03 eV without RPBE)", "signs": "agree"}, "clean": {"rev-vdW-DF2": 0.06, "r²SCAN+rVV10": -0.01, "optB88-vdW": 0.08, "RPBE": 0.22}}, "top_above_the_products_eV": {"covered": {"rev-vdW-DF2": 2.33, "r²SCAN+rVV10": 2.64, "optB88-vdW": 2.4, "RPBE": 2.56, "range": "0.31 eV, 12% of their mean size (0.31 eV without RPBE)"}, "clean": {"rev-vdW-DF2": 1.3, "r²SCAN+rVV10": 1.46, "optB88-vdW": 1.23, "RPBE": 1.25}}, "reaction_energy_eV": {"covered": {"rev-vdW-DF2": -1.17, "r²SCAN+rVV10": -1.47, "optB88-vdW": -1.2, "RPBE": -1.26, "range": "0.30 eV, 24% of their mean size (0.30 eV without RPBE)", "signs": "agree"}, "clean": {"rev-vdW-DF2": -1.2, "r²SCAN+rVV10": -1.43, "optB88-vdW": -1.09, "RPBE": -1.04}}, "rise_of_the_top_from_the_clean_face_eV": {"rev-vdW-DF2": 1.03, "r²SCAN+rVV10": 1.13, "optB88-vdW": 1.04, "RPBE": 1.1, "range": "0.10 eV, 9% of their mean size (0.10 eV without RPBE)", "signs": "agree"}, "rates": {"about": "By transition-state theory, at kT/h over the highest in free energy of the top and the two sides, with no tunnelling, diffusion or count of equivalent paths. Where two fragments meet, a constant is per site, and is to be multiplied by both coverages. The adsorbate's atoms vibrate harmonically on a rigid slab, with imaginary modes and those under 50 cm⁻¹ raised to that, which understates the entropy of what is loosely bound. They leave out the layer's own vibrations and the entropy of its arrangements.", "°C": [200, 300, 400], "forward": {"rev-vdW-DF2_zero_point_change_to_the_top_eV": -0.01, "rev-vdW-DF2_prefactor_over_the_top_at_300_°C_per_s": "2.6e+10", "log10_rate_constant_per_s": {"rev-vdW-DF2": [-1.6, 0.3, 1.7], "r²SCAN+rVV10": [-1.8, 0.2, 1.6], "optB88-vdW": [-2.1, 0.0, 1.4], "RPBE": [-3.2, -1.0, 0.6], "range": [1.6, 1.3, 1.1], "range_without_RPBE": [0.5, 0.3, 0.3]}}, "backward": {"rev-vdW-DF2_zero_point_change_to_the_top_eV": -0.03, "rev-vdW-DF2_prefactor_over_the_top_at_300_°C_per_s": "3.8e+12", "log10_rate_constant_per_s": {"rev-vdW-DF2": [-11.9, -7.6, -4.6], "r²SCAN+rVV10": [-15.3, -10.4, -7.0], "optB88-vdW": [-12.6, -8.2, -5.1], "RPBE": [-14.4, -9.7, -6.4], "range": [3.4, 2.8, 2.4], "range_without_RPBE": [3.4, 2.8, 2.4]}}, "from_the_gas": {"about": "Of an ideal gas that is trapped at every collision, and then either leaves or takes this step, on 15 sites a nm².", "collisions_per_site_and_s_at_10_Pa": [57000.0, 52000.0, 48000.0], "log10_chance_per_collision": {"rev-vdW-DF2": [-13.5, -11.4, -10.0], "r²SCAN+rVV10": [-13.7, -11.6, -10.2], "optB88-vdW": [-13.7, -11.7, -10.2], "RPBE": [-15.9, -13.4, -11.7], "range": [2.4, 2.0, 1.7], "range_without_RPBE": [0.2, 0.3, 0.2]}}}, "in_rev-vdW-DF2": {"apart": {"H2*": "no bond to the slab", "H*": "H to 1 Al"}, "along_the_path": {"before": {"eV_against_the_top_on_the_structures_mesh": -1.13, "parting_H1–H2_Å": 0.75, "bonded": "no bond to the slab"}, "top": {"eV_against_the_top_on_the_structures_mesh": 0.0, "parting_H1–H2_Å": 1.14, "bonded": "H to 1 Al; H to 1 Al and 1 Ir"}, "after": {"eV_against_the_top_on_the_structures_mesh": -0.58, "parting_H1–H2_Å": 2.38, "bonded": "H to 1 Al; H to 1 Ir"}}, "at_the_top": {"bonds_to_the_slab_Å": {"H1–Al(s)": [1.75], "H2–Al(s)": [1.86], "H2–Ir(s)": [1.92]}, "bader_charge_e": -0.53, "bader_charges_e": {"H1": -0.49, "H2": -0.04}, "work_function_eV": {"the_layer_alone": 4.16, "with_it": 4.22}, "wavenumbers_cm-1": "1209i 474 773 891 1149 1411", "structure_Å": "H1 0.00 0.00 1.97; H2 -0.97 0.01 1.39; Al(s) 0.55 0.17 0.33; Ir(s) -2.11 0.17 -0.14"}}, "notes": ["On the clean face, the saddle's mode hardly changes the reacting H–H distance, so it's mainly another motion, such as a turn, a slide or an approach to the slab.", "The two faces' tops are bound in unlike ways, so their difference includes a change of path."], "doubts": ["Some of these results are doubtful; see the notes after them."], "notes_on_the_results": {"doubts": ["On PET-MAD 17 of 40 starts of H2* on the clean face broke up, so it may split as it lands. Its state is only the lowest that stayed whole."]}, "run_times": ["a search for a fragment's layers with the learned potential PET-MAD (84 atoms): 885 s on 16 vCPUs (AMD EPYC).", "anneals by molecular dynamics, and relaxations with a learned potential, and not DFT (68 atoms): 103 s on one shared H100.", "relaxations with a learned potential, and not DFT (68 atoms): 1 s on one shared H100.", "rev-vdW-DF2 relaxation of a slab in our DFT code, 5 runs (68 atoms): 26 to 52 s each on 16 vCPUs (AMD EPYC).", "rev-vdW-DF2 single point on a slab in our DFT code, with a search for lower electronic states, 3 runs (68 to 70 atoms): 20 to 315 s each on 16 vCPUs (AMD EPYC, Intel Xeon).", "a search for a fragment's poses with the learned potential PET-MAD (70 atoms): 118 s on 16 vCPUs (Intel Xeon).", "a search for a step's saddles with the learned potential PET-MAD (70 atoms): 1,651 s on 16 vCPUs (Intel Xeon).", "rev-vdW-DF2 search for a saddle and its ends in our DFT code, with the learned potential PET-MAD choosing the steps (70 atoms): 455 s on 16 vCPUs (AMD EPYC).", "r²SCAN+rVV10 single point on a slab in our DFT code, with a search for lower electronic states, 2 runs (68 to 70 atoms): 122 to 126 s each on 16 vCPUs (AMD EPYC).", "optB88-vdW single point on a slab in our DFT code, with a search for lower electronic states, 2 runs (68 to 70 atoms): 54 to 68 s each on 16 vCPUs (AMD EPYC, Intel Xeon).", "RPBE single point on a slab in our DFT code, with a search for lower electronic states, 2 runs (68 to 70 atoms): 25 to 38 s each on 16 vCPUs (AMD EPYC).", "rev-vdW-DF2 force constants of an adsorbate by finite differences in our DFT code (70 atoms): 92 s on 16 vCPUs (AMD EPYC)."]}